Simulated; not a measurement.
{"formula": "CrZr3S8", "space_group": "R-3m", "property": "lattice thermal conductivity", "of": {"temperature_K": 300}, "method": {"name": "the phonons' Boltzmann equation with three-phonon, four-phonon and isotope scattering but none by electrons or spins, and wave-like tunnelling between branches, on forces from r²SCAN+rVV10", "program": "The DFT code, phono3py 4.13 and FourPhonon 1.3, with our own scripts for the force constants", "known_error": "In our test on six metals, against the lattice's part in published calculations that have the electrons' scattering, three came within 15% and three were about 2 to 4 times too high, and four carbides and nitrides that we checked for their high values were 4 to 9 times too high."}, "notes": ["The crystal is taken as perfectly ordered, and any mixing of its elements on one kind of site, as in a solid solution, would usually lower the conductivity, and greatly if their masses differ widely.", "The conductivity is a mean over directions, for the perfect lattice as it is at 0 K, whether or not that survives to this temperature.", "The force constants were fitted to the forces in 46 randomly displaced supercells, without the long-range forces of Born charges, which need a gap.", "Across weak bonds the value is the least sure: in three layered crystals, other random supercells moved it by 11 to 24%, and the ratio of the best direction to the worst by up to 37%.", "The forces are those of the antiferromagnetic state that was calculated, at 0 K. Heat that the spins carry is left out, and so is their scattering of phonons. That scattering would lower the lattice's part, above all where the spins are disordered.", "The strongest bonds set the cubic forces' share, which says little of a loosely held atom.", "The carriers' medians are weighted by the heat that each mode carries, and that of the free path needn't be the product of the other two. These medians follow whichever modes still carry the heat, so more scattering can raise them.", "The carriers' speed along a direction is only its part that way, and the figures that name no direction are of the mean.", "Branches are counted from the lowest at each wavevector.", "The phonons' mesh has 729 wavevectors, and a listed mode's share of the heat is that of all its equivalent wavevectors together. The modes nearest Γ also stand for the longer waves that the mesh misses, so their shares, and those of the lowest frequencies, depend on the mesh.", "Tunnelling between branches is in the conductivity, and is left out of the shares of the heat and of the medians.", "An element's sites are numbered in the order in which the structure lists them.", "The heat capacity and the diffusivity too are the vibrations' alone.", "The supercells' electrons are smeared by 0.2 eV, which weakens any anomaly that comes from the Fermi surface.", "Wavevectors q are in the reciprocal axes of the conventional cell.", "The remaining notes are on the crystal's structure and ground state.", "Without a U, r²SCAN+rVV10 can turn an insulating sulfide or selenide with moments into a metal, as r²SCAN did GaV₄S₈ in our tests, though most such metals had no gap in HSE06 either.", "r²SCAN+rVV10 can give a metal moments that are too large, or that the real one lacks, and can choose the wrong order."], "caution": "Some of these results are doubtful; see the notes after them.", "structure": {"cell": {"a": 7.206, "c": 17.579}, "sites": [["Cr", "3a", 0, 0, 0], ["Zr", "9e", 0.5, 0, 0], ["S", "6c", 0, 0, 0.2494], ["S", "18h", 0.1591, 0.8409, 0.0802]], "relaxed_in": "r²SCAN+rVV10", "starting_structure": "a guess, made by putting other elements into a known structure and scaling its cell"}, "values": {"conductivity_W_per_m_K": 5.1, "conductivity_by_axis_W_per_m_K": {"a": 6.5, "b": 6.5, "c": 2.3}, "isotopically_pure_conductivity_W_per_m_K": 5.1, "conductivity_in_100_nm_grains_W_per_m_K": 3.0, "conductivity_by_axis_within_one_100_nm_grain_W_per_m_K": {"a": 3.8, "b": 3.8, "c": 1.2}, "frequency_below_which_heat_is_carried_in_100_nm_grains_cm-1": {"50%": 47, "90%": 114}, "percent_of_heat_by_the_lowest_three_branches_in_100_nm_grains": 67, "lattice_thermal_diffusivity_mm2_per_s": 3.0, "isochoric_heat_capacity_MJ_per_m3_K": 1.71, "heat_carriers": {"median_free_path_nm": 64, "median_speed_km_per_s": 3.0, "median_lifetime_ps": 19, "percent_of_heat_capacity_that_carries_half_the_heat": 0.79}, "heat_carriers_along_the_best_direction": {"median_speed_km_per_s": 2.9, "median_lifetime_ps": 17, "percent_of_heat_capacity_that_carries_half_the_heat": 0.41}, "heat_carriers_along_the_worst_direction": {"median_speed_km_per_s": 2.1, "median_lifetime_ps": 22, "percent_of_heat_capacity_that_carries_half_the_heat": 0.2}, "frequency_below_which_heat_is_carried_cm-1": {"50%": 35, "90%": 104}, "percent_of_heat_by_frequency_cm-1": {"0 to 20": 7, "20 to 40": 54, "40 to 60": 17, "60 to 80": 6, "80 to 100": 5, "100 to 120": 7, "over 120": 5}, "percent_of_heat_by_branch": {"1": 24, "2": 25, "3": 29, "4": 4, "5": 3, "6": 3, "7 to 36": 11}, "modes_that_carry_the_most_heat": [{"branch": 3, "at": "q = (1/9, 0, 0)", "equivalent_wavevectors": 6, "frequency_cm-1": 33, "speed_km_per_s": 5.5, "lifetime_ps": 53, "percent_of_heat": 7.3}, {"branch": 3, "at": "q = (1/9, 0, 1/3)", "equivalent_wavevectors": 6, "frequency_cm-1": 35, "speed_km_per_s": 5.3, "lifetime_ps": 48, "percent_of_heat": 5.7}, {"branch": 3, "at": "q = (0, 1/9, 1/3)", "equivalent_wavevectors": 6, "frequency_cm-1": 34, "speed_km_per_s": 5.2, "lifetime_ps": 43, "percent_of_heat": 5.2}, {"branch": 2, "at": "q = (1/9, 0, 0)", "equivalent_wavevectors": 6, "frequency_cm-1": 20, "speed_km_per_s": 3.4, "lifetime_ps": 52, "percent_of_heat": 2.6}, {"branch": 2, "at": "q = (0, 1/9, 1/3)", "equivalent_wavevectors": 6, "frequency_cm-1": 21, "speed_km_per_s": 3.3, "lifetime_ps": 52, "percent_of_heat": 2.4}, {"branch": 3, "at": "q = (0, 0, 1/3)", "equivalent_wavevectors": 2, "frequency_cm-1": 20, "speed_km_per_s": 3.0, "lifetime_ps": 140, "percent_of_heat": 2.3}, {"branch": 3, "at": "q = (1/9, 1/9, 1/3)", "equivalent_wavevectors": 12, "frequency_cm-1": 57, "speed_km_per_s": 5.0, "lifetime_ps": 13, "percent_of_heat": 2.2}, {"branch": 2, "at": "q = (1/9, 0, 1/3)", "equivalent_wavevectors": 6, "frequency_cm-1": 21, "speed_km_per_s": 3.3, "lifetime_ps": 40, "percent_of_heat": 1.9}], "heat_capacity_weighted_anharmonic_linewidth_percent_of_frequency": 2.9, "cubic_forces_at_classical_thermal_displacements_percent_of_harmonic": 19, "four_phonon_percent_of_heat_carrying_phonons_scattering": 10, "tunnelling_percent_of_conductivity": 3}, "ground_state": {"method": "r²SCAN+rVV10", "program": "dft", "energy_above_hull_meV_per_atom": 114, "magnetic_order": "antiferromagnetic", "kind_of_order_is_decided_in_this_method": false}, "notes_on_the_results": {"notes": ["Its phonons live so long that scattering by electrons, which is left out, may well dominate. So the conductivity may be several times too high, and fall too fast with temperature.", "In r²SCAN+rVV10 the crystal has no gap, or one of under 0.1 eV. Heat that electrons carry, which is most of a good metal's, is left out, and so is their scattering of phonons. In our test, InAs, InSb and black phosphorus, whose calculated gaps are under 0.1 eV, came within 13% of their measured conductivities. Cu, TiC and θ-TaN came within 15% of the lattice's part in published calculations that have that scattering, but W was 4 times as high. Al was about 2 to 3.5 times as high as published even without it. TiN, HfN, TaC and NbC, which were checked for their high values, were 4 to 9 times as high as published lattice parts.", "The conductivity would be 13% higher without four-phonon scattering, and 7% lower in the relaxation-time approximation.", "Our own correction for the longest sound waves, which phono3py's mesh samples poorly, gives 12% of the conductivity.", "The grains' walls are taken to scatter every phonon. The conductivity in grains includes 0.16 W/(m K) of tunnelling, which was calculated again with the walls' scattering added to the modes' widths. The values by axis within one grain include tunnelling.", "Tunnelling isn't calculated again for the mean values without four-phonon scattering and with one isotope of each element, but is held at 0.16 W/(m K).", "By the fitted force constants, the lowest optical mode at Γ is 68 cm⁻¹, moving the atoms mostly along c, with 81% of its kinetic energy on Zr and 19% on S (12% on S2); and the lowest mode of the waves that double the cell, at q = (0, 0, 3/2), is 17 cm⁻¹, moving the atoms mostly perpendicular to c, with 48% of its kinetic energy on Zr and 44% on S (33% on S2 and 11% on S1). Under 40 cm⁻¹ the fit can be off by tens of cm⁻¹, and can hide a weak instability. A mode can be low because its atoms are heavy, so these shares needn't show which atom is held most loosely.", "A separate calculation of its harmonic spectrum, by frozen waves, found no imaginary mode at its own wavevectors.", "The remaining notes are on the crystal's structure and ground state.", "The crystal's relaxation moved far from the starting structure.", "The crystal's relaxation began in space group C2/m with 12 atoms in the primitive cell, and ended within 0.03 Å of the higher symmetry of space group R-3m.", "The magnetic order is undecided, since the lowest states are too close to rank with confidence.", "The ground state's Fermi level lies about 0.3 eV below a gap of about 1.1 eV, with 2 holes between them for every 24 atoms."]}, "run_times": {"this_property": ["Drawing of randomly displaced supercells: 2 s on 4 vCPUs (AMD EPYC).", "r²SCAN+rVV10 single point, 50 runs (spin-polarised): from 39 s (72 atoms, 2×2×2 k-mesh) to 7.0 min (120 atoms, 30 k-points) on 16 vCPUs (AMD EPYC), summing to 1.7 h.", "phono3py and FourPhonon, phonon Boltzmann transport with three-phonon scattering and randomly sampled four-phonon processes, after a fit of force constants to given forces (12 atoms, 729 three-phonon q-points): 3.8 min on 16 vCPUs (AMD EPYC).", "Together these used 28 vCPU-hours."]}}